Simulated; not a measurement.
{"formula": "ScNi2Ga3", "space_group": "P6/mmm", "property": "Bader charges", "method": {"name": "r²SCAN, with Bader's analysis of the density", "program": "our DFT code", "known_error": "In our tests on over 100 crystals, our DFT code's and VASP's mean charges of an element differed by 0.01 e in the median, and by about 0.3 e at most, in perchlorates, where our DFT code's match a calculation with all the electrons."}, "notes": ["A Bader charge is not an oxidation state: in a salt it's usually smaller, and in an alloy it also counts how the atoms share the space.", "Our own script averages the atoms' charges, and gives any maximum of the density on a bond between two like atoms of a non-metal or metalloid to those atoms.", "Electrons between the atoms, as in an electride, count as an atom's unless the density has a maximum there."], "values": {"mean_charges_e": {"Sc": 1.6, "Ni": -0.58, "Ga": -0.15}, "mean_basin_volumes_Å3": {"Sc": 12.0, "Ni": 14.2, "Ga": 15.6}}, "structure": {"cell": {"a": 5.06, "c": 3.932}, "sites": [["Sc", "1a", 0, 0, 0], ["Ni", "2c", "1/3", "2/3", 0], ["Ga", "3g", 0.5, 0, 0.5]], "relaxed_in": "r²SCAN", "starting_structure": "a calculated one from the Alexandria database"}, "ground_state": {"method": "r²SCAN", "program": "our DFT code", "energy_above_hull_meV_per_atom": 67, "magnetic_order": "none"}, "run_times": {"this_property": ["Our DFT code, r²SCAN single point with Bader charges (6 atoms, 1,300 k-points): 21 s on 4 vCPUs (Intel Xeon)."]}}